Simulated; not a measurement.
{"formula": "Sr6AgZn2", "space_group": "C2/m", "property": "orbital make-up of the electronic states", "method": {"name": "r²SCAN, with Löwdin's projections of the states", "program": "our DFT code", "known_error": "In our tests on 61 crystals, our DFT code and VASP agreed within 0.05 eV on a centre and 1 point on a share nine times in ten, but another choice of orbitals often changes a share by 10 to 60% of itself, and typically moves a centre by 0.1 eV, or by 0.3 for an early metal's d and 0.7 for a metal's p."}, "notes": ["Our DFT code projects the states on free atoms' orbitals, made orthogonal by Löwdin's method, and our own script averages over energy, so counts and shares are approximate.", "The remaining notes are on the crystal's structure and ground state.", "r²SCAN can give a metal moments that are too large, or that the real one lacks, and can choose the wrong order."], "structure": {"cell": {"a": 15.765, "b": 11.295, "c": 15.765, "beta": 91.44}, "sites": [["Sr", "4i", 0.0208, 0, 0.2943], ["Sr", "4i", 0.2075, 0, 0.4541], ["Sr", "4i", 0.2914, 0, 0.0268], ["Sr", "4i", 0.4509, 0, 0.208], ["Sr", "8j", 0.0873, 0.3298, 0.4111], ["Sr", "8j", 0.0881, 0.1682, 0.9138], ["Sr", "8j", 0.1564, 0.2708, 0.1608], ["Sr", "8j", 0.1586, 0.2349, 0.6563], ["Ag", "4i", 0.2067, 0, 0.7902], ["Ag", "4i", 0.2281, 0, 0.2322], ["Zn", "4g", 0, 0.394, 0], ["Zn", "4h", 0, 0.1066, 0.5], ["Zn", "4i", 0.0976, 0, 0.1018], ["Zn", "4i", 0.4153, 0, 0.4169]], "relaxed_in": "r²SCAN", "starting_structure": "a calculated one from the Alexandria database"}, "values": {"shares_at_the_fermi_level_percent": null}, "ground_state": {"method": "r²SCAN", "program": "our DFT code", "energy_above_hull_meV_per_atom": 49, "magnetic_order": "ferrimagnetic"}, "notes_on_the_results": {"notes": ["The filled shells have no result, since this run didn't finish.", "A run for this analysis departs from the ground state's: a moment differs by 0.33 μB. So one of the two isn't converged, or they are in different states. For that reason its figures, which follow, don't count as the crystal's values. States at the Fermi level, per eV and per atom of each element: Sr 4d 0.787, Ag 4d 0.019 and Zn 3d 0.004. So the states there are 70% Sr 4d and 30% in other orbitals. The d shell of Sr is wide enough to take in part of its neighbours' states, so its share can be too high. All the states, of both spins, per eV and atom: 0.753 at the Fermi level. Below it they average 0.821 over 0.3 eV and 0.595 over 1.5 eV, and above it 1.198 and 0.954. Within 1.5 eV of the Fermi level, and averaged over about 0.1 eV, that density is highest (1.39) at +0.35 eV, and stays above half of that from −0.28 to +1.13 eV. It is lowest (0.32) at the lower end of that range.", "The remaining notes are on the crystal's structure and ground state.", "The crystal's relaxation began in space group Immm with 18 atoms in the primitive cell, and didn't keep that symmetry."]}, "run_times": {"this_property": ["Our DFT code, r²SCAN single point with density of states (36 atoms, 48 k-points, 245-point k-mesh for the density of states, spin-polarised): 86 min on 32 vCPUs (Intel Xeon).", "Our DFT code, r²SCAN single point with density of states (36 atoms, 144 k-points, 245-point k-mesh for the density of states, spin-polarised): 4.1 h on 16 vCPUs (Intel Xeon).", "Our DFT code, r²SCAN single point with density of states, with its SCF unconverged, 3 runs (36 atoms, 144 k-points, 245-point k-mesh for the density of states, spin-polarised): 2.3 to 4.6 h each on 16 vCPUs (Intel Xeon), summing to 9.6 h.", "Our DFT code, r²SCAN single point with density of states, out of memory, 2 runs (36 atoms, 144 k-points, 245-point k-mesh for the density of states, spin-polarised): 5 s each on 32 vCPUs (Intel Xeon).", "Together these used 265 vCPU-hours."]}}